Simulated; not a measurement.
{"formula": "Ca2Pt2Au", "space_group": "C2/c", "property": "plasma frequency and Fermi velocity", "method": {"name": "r²SCAN", "program": "The DFT code and BoltzTraP2 26.3.1", "known_error": "In our tests on 28 metals, its plasma frequencies missed the measured ones by 13% in the median and were mostly too high, most of all in the magnets Fe and FeSn, at 1.7 and 2.6 times the measured."}, "notes": ["BoltzTraP2 interpolated the bands from 746 irreducible k-points. The sums over the Fermi surface are at 300 K, without spin–orbit coupling. The plasma frequency is Drude's, unscreened. All electrons are taken to have one mean free path λ, which isn't calculated. Correlations that make electrons heavier are left out."], "structure": {"cell": {"a": 9.715, "b": 5.511, "c": 8.272, "beta": 106.23}, "sites": [["Ca", "8f", 0.1511, 0.1432, 0.1517], ["Pt", "8f", 0.1323, 0.364, 0.5041], ["Au", "4e", 0, 0.6849, 0.25]], "relaxed_in": "r²SCAN", "starting_structure": "a calculated one from the Alexandria database"}, "values": {"plasma_frequency_eV": 3.4, "rms_fermi_velocity_1e5_m_per_s": 6.03, "resistivity_times_mean_free_path_1e-16_ohm_m2": 26.9, "lowest_plasma_frequency_eV": 2.94, "highest_plasma_frequency_eV": 3.83, "resistivity_times_mean_free_path_along_best_axis_1e-16_ohm_m2": 22.0, "resistivity_times_mean_free_path_along_worst_axis_1e-16_ohm_m2": 34.7}, "ground_state": {"method": "r²SCAN", "program": "dft", "energy_above_hull_meV_per_atom": 34, "magnetic_order": "none"}, "notes_on_the_results": {"notes": ["The plasma frequency is 3.83 eV at 11° from a, 3.37 along b and 2.94 at 11° from the normal to the ab plane, with a root mean square of 3.40. On their own k-mesh, these sums have 0.26 states per eV and atom at the Fermi level.", "The resistivity times λ is 22.0 × 10⁻¹⁶ Ω m² at 17° from a, 26.8 along b and 34.7 at 17° from the normal to the ab plane, with a harmonic mean of 26.9."]}, "run_times": {"this_property": ["r²SCAN single point with band energies, 5 runs (10 atoms, 240 k-points): from 15 s (bands at 115 k-points) to 26 s (bands at 320 k-points) on 16 vCPUs (AMD EPYC), summing to 1.7 min.", "BoltzTraP2, band interpolation and Boltzmann transport, 3 runs (10 atoms, 4 bands): from 4 s (115 irreducible k-points) to 6 s (746 irreducible k-points) on 4 vCPUs (AMD EPYC), summing to 14 s.", "Together these used 28 vCPU-minutes."]}}